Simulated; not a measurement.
{"formula": "Mg3GaAl", "space_group": "Immm", "property": "electric field gradients and quadrupole couplings", "method": {"name": "r²SCAN", "program": "dft", "known_error": "In our tests on 74 crystals, 83 quadrupole couplings of various elements lay typically 10% from the measured ones, and within 25% four times in five, though small ones can be far off."}, "notes": ["The gradients are for atoms at rest. Vzz is the tensor's principal value of largest size. A coupling is the size of eQVzz/h, for the isotope's tabulated quadrupole moment Q (Stone, IAEA, INDC(NDS)-0833, 2021). A site's number counts its element's sites in the structure's order."], "caution": "Some of these results are doubtful; see the notes after them.", "structure": {"cell": {"a": 5.523, "b": 8.356, "c": 8.76}, "sites": [["Mg", "4e", 0.2528, 0, 0], ["Mg", "8l", 0, 0.3198, 0.1785], ["Ga", "4i", 0, 0, 0.2695], ["Al", "4h", 0, 0.1891, 0.5]], "relaxed_in": "r²SCAN", "starting_structure": "a calculated one from the Alexandria database"}, "values": {"sites": {"Mg1": {"Vzz_1e21_V_per_m2": 0.32, "asymmetry": 0.76, "isotope": "25Mg", "quadrupole_coupling_size_MHz": 1.53, "highest_NQR_line_MHz": 0.421}, "Mg2": {"Vzz_1e21_V_per_m2": -0.23, "asymmetry": 0.35, "isotope": "25Mg", "quadrupole_coupling_size_MHz": 1.13, "highest_NQR_line_MHz": 0.331}, "Ga": {"Vzz_1e21_V_per_m2": 6.5, "asymmetry": 0.63, "isotope": "69Ga", "quadrupole_coupling_size_MHz": 26.9, "highest_NQR_line_MHz": 14.3}, "Al": {"Vzz_1e21_V_per_m2": 1.05, "asymmetry": 0.36, "Vzz_axis": "along a", "isotope": "27Al", "quadrupole_coupling_size_MHz": 3.71, "highest_NQR_line_MHz": 1.09}}}, "ground_state": {"method": "r²SCAN", "program": "dft", "energy_above_hull_meV_per_atom": 69, "magnetic_order": "none"}, "notes_on_the_results": {"notes": ["By Löwdin's projections, Al's p orbital along the axis of Vzz holds 1.11 electrons, and the two across it 0.94 each on average. These counts move charge from anions to cations, so they compare only between sites with like neighbours, and to about 0.03 electron. In our tests an imbalance of under 0.2 electron followed the gradient poorly.", "At Mg1, Mg2 and Ga, a coarser mesh of k-points may change the gradient by up to a quarter, or by 0.04 × 10²¹ V/m² where it is small.", "The remaining notes are on the crystal's structure and ground state.", "The crystal's relaxation moved far from the starting structure.", "The crystal's relaxation began in space group P-1 with 10 atoms in the primitive cell, and ended within 0.03 Å of the higher symmetry of space group Immm."]}, "run_times": {"this_property": ["r²SCAN single point with electric field gradients, 2 runs (10 atoms): 37 s (1,152 k-points) and 77 s (2,310 k-points) on 16 vCPUs (Intel Xeon).", "r²SCAN single point (10 atoms, 504 k-points): 10 s on 16 vCPUs (AMD EPYC).", "Together these used 33 vCPU-minutes."]}}